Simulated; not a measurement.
{"formula": "TaAl5", "space_group": "P6_322", "property": "Bader charges", "method": {"name": "r²SCAN, with Bader's analysis of the density", "program": "our DFT code", "known_error": "In our tests on over 100 crystals, our DFT code's and VASP's mean charges of an element differed by 0.01 e in the median, and by about 0.3 e at most, in perchlorates, where our DFT code's match a calculation with all the electrons."}, "notes": ["Sites are numbered by element in the order of the structure's list, and are given only where an element's atoms differ by 0.05 e or more.", "A Bader charge is not an oxidation state: in a salt it's usually smaller, and in an alloy it also counts how the atoms share the space.", "Our own script averages the atoms' charges, and gives any maximum of the density on a bond between two like atoms of a non-metal or metalloid to those atoms.", "Electrons between the atoms, as in an electride, count as an atom's unless the density has a maximum there.", "The values leave out spin–orbit coupling."], "values": {"mean_charges_e": {"Ta": -0.96, "Al": 0.19}, "charges_of_unlike_sites_e": {"Al1": 0.65, "Al2": 0.34, "Al3": -0.01}, "mean_basin_volumes_Å3": {"Ta": 23.2, "Al": 14.5}}, "structure": {"cell": {"a": 4.964, "c": 8.964}, "sites": [["Ta", "2c", "1/3", "2/3", 0.25], ["Al", "2b", 0, 0, 0.25], ["Al", "2d", "1/3", "2/3", 0.75], ["Al", "6g", 0.664, 0, 0]], "relaxed_in": "r²SCAN", "starting_structure": "a calculated one from the Alexandria database"}, "ground_state": {"method": "r²SCAN", "program": "our DFT code", "energy_above_hull_meV_per_atom": 61, "magnetic_order": "none"}, "run_times": {"this_property": ["Our DFT code, r²SCAN single point with Bader charges (12 atoms, 600 k-points): 2.6 min on 4 vCPUs (AMD EPYC)."]}}